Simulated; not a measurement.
{"formula": "C2H8NO5P", "space_group": "P2_1/c", "property": "relaxed structure and formation energy", "method": {"name": "r²SCAN+rVV10", "program": "dft", "known_error": "On molecular and organic crystals with hydrogen in our tests, none with a Hubbard U, it put 14 formation energies 0.1 eV per atom below their measured enthalpies, and made volumes 5% too small, on average. Its competing phases and elements may have used any of our builds. Put on one zero, their energies agreed within 0.13 meV per atom in nine of ten, but about one magnetic run in fifty ended in another state."}, "notes": ["The hull is built from a list of measured and predicted phases of these elements, in the same method. Most of those were relaxed by a learned potential and then loosely by DFT, which in a few left the potential's cell as it was.", "The formation energy leaves out zero-point energy, which matters with so much hydrogen, and in our tests those of compounds rich in N–H bonds lay 0.06 to 0.19 eV per atom below their measured enthalpies.", "The cohesive energy is relative to free atoms, and not to free molecules.", "An organic compound can lie far above the hull and still keep, since its bonds change only over high barriers.", "The groups are judged by their atoms' distances, and leave out bonds to metals.", "A label such as C1 counts that element's sites, in the structure's order.", "The formation energy is relative to graphite, H₂ molecules, black P (measured enthalpies usually start from red P or else from white P, which lies higher), O₂ molecules and N₂ molecules.", "Our list of phases has no other structure of this formula, so none was compared.", "In a crystal of molecules, the gap in r²SCAN+rVV10 was typically 35 to 45% narrower than by G₀W₀ in our tests."], "structure": {"cell": {"a": 7.041, "b": 9.86, "c": 8.816, "beta": 100.4}, "sites": [["C", "4e", 0.1562, 0.1747, 0.4746], ["C", "4e", 0.1802, 0.1854, 0.0413], ["H", "4e", 0.0318, 0.5592, 0.1534], ["H", "4e", 0.0485, 0.1514, 0.0783], ["H", "4e", 0.1793, 0.6491, 0.7697], ["H", "4e", 0.2885, 0.7422, 0.4042], ["H", "4e", 0.3005, 0.1837, 0.1386], ["H", "4e", 0.3006, 0.5854, 0.93], ["H", "4e", 0.4242, 0.6583, 0.8092], ["H", "4e", 0.4587, 0.5969, 0.5823], ["P", "4e", 0.2293, 0.0645, 0.8976], ["O", "4e", 0.0228, 0.6484, 0.0942], ["O", "4e", 0.0644, 0.0655, 0.7631], ["O", "4e", 0.273, 0.5714, 0.4773], ["O", "4e", 0.2914, 0.0962, 0.4786], ["O", "4e", 0.4164, 0.1199, 0.8424], ["N", "4e", 0.2997, 0.6645, 0.8535]], "relaxed_in": "r²SCAN+rVV10", "before_relaxation": {"source": "a measured one from the Crystallography Open Database", "space_group": "P2_1/c", "cell": {"a": 6.812, "b": 10.258, "c": 9.285, "beta": 100.84}, "sites": [["C", "4e", 0.1583, 0.1805, 0.4464], ["C", "4e", 0.1839, 0.1843, 0.0089], ["H", "4e", 0.0276, 0.5795, 0.1446], ["H", "4e", 0.0618, 0.1522, 0.034], ["H", "4e", 0.1913, 0.6528, 0.8154], ["H", "4e", 0.2799, 0.7466, 0.3867], ["H", "4e", 0.2893, 0.1854, 0.0903], ["H", "4e", 0.343, 0.6327, 0.9383], ["H", "4e", 0.3908, 0.6606, 0.8117], ["H", "4e", 0.4758, 0.6004, 0.603], ["P", "4e", 0.2422, 0.0679, 0.877], ["O", "4e", 0.0297, 0.6524, 0.1086], ["O", "4e", 0.0831, 0.0703, 0.7418], ["O", "4e", 0.2678, 0.5635, 0.4541], ["O", "4e", 0.2956, 0.1066, 0.4442], ["O", "4e", 0.4452, 0.1124, 0.8393], ["N", "4e", 0.2997, 0.6687, 0.8684]]}}, "values": {"formation_energy_eV_per_atom": -1.012, "energy_above_hull_meV_per_atom": 91, "cohesive_energy_eV_per_atom": 4.35, "band_gap_eV": 5.66, "gap_is_direct": true, "least_direct_gap_eV": 5.66, "density_g_per_cm3": 1.73, "volume_Å3_per_atom": 8.85, "magnetic_order": "none", "covalent_groups_of_non_metals_per_formula_unit": {"C2H4O5P": 1, "NH4": 1}, "dimensions_of_bonding": 0, "is_polar": false, "nearest_neighbours_Å": {"H–N": 1.02, "H–O": 1.02, "C–H": 1.09, "C–O": 1.22, "P–O": 1.5}, "neighbours": {"C1": "2 O at 1.22 and 1.32 Å (124° apart) and 1 C at 1.50 Å", "C2": "2 H at 1.09 Å (110° apart), 1 C at 1.50 Å and 1 P at 1.82 Å (C–C–P 111°)", "H1": "1 O at 1.02 Å, facing 1 O at 1.56 Å (O–H···O 172°)", "H2 and H5": "1 C at 1.09 Å", "H3, H4, H6 and H7": "1 N at 1.02 to 1.03 Å, facing 1 O at 1.81 to 1.93 Å (N–H···O 142 to 175°)", "H8": "1 O at 1.03 Å, facing 1 O at 1.48 Å (O–H···O 176°)", "P": "3 O (1 at 1.50, 1 at 1.52 and 1 at 1.58 Å) and 1 C at 1.82 Å", "O1": "1 H at 1.02 Å and 1 C at 1.32 Å", "O2": "1 P at 1.50 Å", "O3": "1 H at 1.48 Å (bonded to another atom) and 1 P at 1.52 Å", "O4": "1 C at 1.22 Å", "O5": "1 H at 1.03 Å and 1 P at 1.58 Å", "N": "4 H (1 at 1.02 and 3 at 1.03 Å)"}, "lowest_mixture_of_other_formulas": [{"formula": "NH4H2PO4", "space_group": "Fdd2", "share_of_atoms": 0.706, "formation_energy_eV_per_atom": -1.296, "structure_is_from": "the Materials Project"}, {"formula": "H2O", "space_group": "R-3", "share_of_atoms": 0.176, "formation_energy_eV_per_atom": -1.067, "structure_is_from": "the Materials Project"}, {"formula": "C", "share_of_atoms": 0.118}], "energy_above_that_mixture_meV_per_atom": 91}, "measured": ["The calculation began from the structure of COD 2005883 (Lis, Acta Crystallographica C, 1997, doi:10.1107/S0108270196009390)."], "notes_on_the_results": {"notes": ["DFT reaches this structure both by itself and after a learned potential has taken the relaxation's first steps. No distortion of lower symmetry was looked for, except any that an order of spins or orbitals brings, so the crystal may be unstable against one.", "Its volume ends 6% smaller than in the measured structure from which it began. The calculation leaves out thermal and zero-point expansion.", "The strongest bonds, judged by their lengths, form separate C₂H₄PO₅ and NH₄ groups, and the shortest contact between those is H–O at 1.48 Å. That joins two of one kind of part, and not parts of different kinds. Between atoms other than H it is O–O at 2.51 Å.", "No moments survive from a start with parallel spins.", "The band gap is direct, at the zone-boundary point k = (0.5, 0, 0). The valence bands are as high at a point near k = (0.21, 0, 0.37), to within 0.01 eV. Here k is in the reciprocal axes of the conventional cell."]}, "run_times": {"relaxation_and_ground_state": ["The learned potential PET-MAD, first guess at the structure, which DFT may not use (68 atoms): 36 s on 4 vCPUs (Intel Xeon).", "r²SCAN+rVV10 single point, 2 runs (68 atoms, 20 k-points, spin-polarised): 13 s each on 16 vCPUs (AMD EPYC).", "r²SCAN+rVV10 relaxation, 5 runs (68 atoms): from 9 s (20 k-points, 2 steps) to 44 s (20 k-points, 20 steps) on 16 vCPUs (AMD EPYC), summing to 1.9 min.", "r²SCAN+rVV10 single point with band energies, 3 runs (68 atoms, 20 k-points): from 10 s (bands at 26 k-points) to 26 s (bands at 69 k-points) on 16 vCPUs (AMD EPYC), summing to 46 s.", "Together these used 52 vCPU-minutes."]}}